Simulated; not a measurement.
{"formula": "Ti4VPd", "space_group": "C2/m", "property": "vacancy", "of": {"defect": "Ti vacancy", "site": ["Ti", "4i", 0.3367, 0, 0.6699], "ends_as": "V on Ti's site beside a vacancy of V", "charge": 0}, "method": {"name": "r²SCAN supercell, relaxed in a fixed cell", "program": "dft", "known_error": "In 25 pure metals the vacancy's energy was 0.3 eV from the measured one on average and up to 1.1 eV off; no alloy or metallic compound was checked, and of magnetic compounds only two oxides, whose O vacancies were 0.3 and 0.9 eV too high."}, "notes": ["It is in an antiferromagnetic supercell of 48 atoms that repeats every 9.4 Å.", "In the compound the chemical potential of Ti is at most its element's, and wherever it is lower, the vacancy costs less by as much.", "An element's sites are numbered in the order in which the structure lists them.", "The remaining notes are on the crystal's structure and ground state.", "r²SCAN can give a metal moments that are too large, or that the real one lacks, and can choose the wrong order."], "structure": {"cell": {"a": 10.392, "b": 3.142, "c": 6.213, "beta": 107.44}, "sites": [["Ti", "4i", 0.335, 0, 0.1657], ["Ti", "4i", 0.3367, 0, 0.6699], ["V", "2a", 0, 0, 0], ["Pd", "2c", 0, 0, 0.5]], "relaxed_in": "r²SCAN", "starting_structure": "a calculated one from the Alexandria database"}, "values": {"formation_energy_with_its_atom_put_in_its_element_eV": 2.03, "the_same_with_no_atom_moved_eV": 2.75, "element_as": "ω-Ti (space group P6/mmm, lower in r²SCAN than its usual form)", "change_of_net_moment_muB": 3.3}, "ground_state": {"method": "r²SCAN", "program": "dft", "energy_above_hull_meV_per_atom": 0, "magnetic_order": "antiferromagnetic"}, "notes_on_the_results": {"notes": ["Of the sites that DFT relaxed, the cheapest is Ti2.", "Relaxing moves the nearest atoms: 2 V by between 2.60 Å inwards and 0.04 Å outwards; 2 Pd by 0.01 Å outwards on average; 9 Ti by between 0.10 Å inwards and 0.05 Å outwards. One V atom moves into the empty site and leaves its own, so the defect is an antisite beside a vacancy of V. The distances that shorten by 0.4 Å or more, to under 3.6 Å, are 2 Ti–V from 4.57 to 2.76 Å, 1 Ti–V from 3.32 to 2.76 Å, 1 V–V from 3.14 to 2.74 Å, 1 Ti–V from 5.54 to 2.87 Å, 1 Pd–V from 4.42 to 2.81 Å, 2 Ti–V from 5.20 to 3.24 Å and 1 more, which may include new bonds.", "One Ti lies 7.0 Å away, about as far as the supercell reaches, yet its bond to one Ti, which is 5.5 Å from the defect, goes from 2.81 to 2.91 Å. So the distortion may be that of the defect and its copies together, and a lone one's may differ. A learned potential (PET-OMat) gave DFT its first guesses. It also pushed the atoms around this vacancy to look for other minima, and the lowest that it reached in that way led DFT to the form that counts. Such a search can miss a still lower one. Also relaxed: Ti1 from a pushed guess, 0.02 eV higher (its largest move is V's 2.68 Å and its shortest new contact is Ti–V at 2.70 Å); Ti2 from its first guess, 0.46 eV higher (its largest move is V's 0.24 Å); Ti1 from its first guess, 0.90 eV higher (its largest move is V's 0.24 Å). Part of that comparison is only on the relaxation's coarser k-points."]}, "run_times": {"this_property": ["The learned potential PET-OMat, relaxations of a supercell with a vacancy (47 atoms, 2 defect positions): 25 s on 16 vCPUs (Intel Xeon).", "r²SCAN relaxation in a fixed cell, 5 runs (3×3×3 k-mesh, spin-polarised): from 1.8 min (48 atoms, 4 steps) to 4.8 min (47 atoms, 5 steps) on 16 vCPUs (AMD EPYC), summing to 15 min.", "r²SCAN single point, 6 runs (spin-polarised): from 20 s (12 atoms, 108 k-points) to 11 min (47 atoms, 3×3×3 k-mesh) on 16 vCPUs, summing to 36 min.", "Together these used 14 vCPU-hours.", "Its runs, timed or not, include those on the perfect crystal, but not any shared ones behind its element's energy."]}}